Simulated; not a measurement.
{"subject": "Diffusion of Rh along the coincidence interface of Cu(111) with bcc Ta(110)", "series": ["Solutes and the host's own atoms diffusing along the coincidence interface of Cu(111) with bcc Ta(110), in which the moving element changes", "Diffusion of Rh along interfaces of Cu (fcc), in which the liner or cap changes"], "method": "Plane-wave PAW r²SCAN, at a cutoff of 450 eV, with no spin–orbit coupling, zero-point energy, tunnelling or entropy. The periodic cell has 138 sites and one defect, 8.8 Å from its images. Its size is fixed, as are the atoms at its second interface, 14.7 Å away through the Cu and 9.3 Å on the other side. The perfect crystal's cell has 108 sites, and meshes that are about as dense. A learned potential proposed the defect's forms and the hops between them, some of several atoms at once, from 4.5 Å into the Cu, where heights are negative, to 1.0 Å beyond the interface. The guest wasn't tried on the sites of the Ta or inside that, where it may lie lower. An optimiser of ours then relaxed on r²SCAN's forces the forms that might be lowest, and the forms and saddles of the lowest routes, aiming at 0.03 eV/Å, on 5 k-points and with a Gaussian smearing of 0.25 eV. Those runs had no spin. It passed by those of the host's hops that the potential, corrected by the case's DFT results, put about 0.3 eV or more under their route's top. For some lesser hop it found only a path that stays under the route's top, and no saddle. Hops in which atoms pass from site to site in a ring round the cell were left out. Each relaxed hop was traced from end to end, in steps that move no atom by more than about 1 Å, so a short one may have no points but its ends and its top. No frequencies were calculated. Each energy is a single point on 31 k-points, with a search for lower electronic states, extrapolated from a smearing of 0.15 eV. There the program solves a few k-points and interpolates to the rest, and the search's trials take a coarser mesh. The other methods are such single points on r²SCAN's deciding structures, on 31 k-points, scaled to their own volume of Cu: PBEsol (360 eV, lengths × 0.9964) and RPBE (360 eV, lengths × 1.0269). Lengths, charges and moments are r²SCAN's. A route is a chain of hops that carries Rh on without end, at least partly along the named direction, and its migration barrier is its highest point over that defect's lowest form. A guest and its vacancy or extra atom travel together, within about half the cell's width, so routes on which they part are left out. Each activation energy counts from the lowest state in its own cell, so where the interface binds the mover it can have a higher one than the crystal and still carry more. An activation energy adds the cost of forming that defect from the lowest state of Rh in the same cell, with the host's atoms taken from or given to the perfect crystal.", "known_errors": "In random cases without a gap, a second search, twice as hard and on another potential, changed the easiest direction's value by 0.03 eV on average (2% of the mean value), and by over 0.1 eV in 4 of 32, and the other direction's by 0.02 eV on average (1% of the mean value), and by over 0.1 eV in 3 of 32. In tests, mostly of metals' grain boundaries, a new search in a cell of about twice the area changed the easiest direction's value by 0.15 eV on average (8% of the mean value), and by over 0.1 eV in 7 of 12, and the other direction's by 0.13 eV on average (6% of the mean value), and by over 0.1 eV in 3 of 11. One ordered boundary or interface at 0 K isn't a real one, which is more disordered and has many routes.", "lab_check": "This sort missed its lab check, of activation energies along wires' interfaces. Differences between liners or caps were off by 0.39 eV, or 128% of their measured size. Real liners and caps are often amorphous, and ours are crystals.", "clean_interface": {"method": "r²SCAN", "surface_cells_of_wire_and_partner": [14, 10], "angle_between_their_shortest_lattice_vectors_deg": 10.2, "wire_strain_percent": 0, "partner_principal_strains_percent": [3.1, -2.7], "wire_thickness_A": 14.7, "partner_thickness_A": 9.2, "wire_atoms_in_a_full_layer": 14, "wire_atoms_added_at_the_interface": 0, "wires_outer_layers": [{"atoms": 14, "spacing_from_the_partners_first_layer_A": 2.31}], "pairs_across_the_interface": {"Cu-Ta": {"shortest_A": 2.53, "within_3.62_A": {"pairs_per_nm2": 58.1, "mean_A": 2.99}}}, "work_of_separation_J_m2": 3.49, "work_of_parting_one_layer_within_the_wire_J_m2": 3.08, "found_by": "learned potentials' searches over translations and the number of the wire's atoms, with the lowest forms relaxed in r²SCAN. The orientation and termination were chosen, and the interface was kept sharp."}, "doubts": ["Some of these results are doubtful; see the notes after them."], "in_the_perfect_crystal": [{"defect": "Rh on a site", "searched": {"PET-MAD": {"starts": 5, "forms": 1}, "r²SCAN": {"forms": 1}}, "forms": [{"form": "A", "Rh": {"neighbours_A": {"Cu": [2.56, 2.56, 2.56, 2.56, 2.56, 2.56, 2.56, 2.56, 2.56, 2.56, 2.56, 2.56]}, "next_atom_beyond_those_A": 3.58, "Voronoi_volume_A3": 11.9, "from_the_nearest_Cu_site_A": 0.0, "Bader_charge_e": -0.42}, "over_the_lowest_form_eV": {"r²SCAN": 0.0}}], "lowest_form_over_the_lowest_state_of_Rh_here_eV": {"r²SCAN": 0.0, "PBEsol": 0.0, "RPBE": 0.0}}, {"defect": "Rh in place of Cu, with one Cu vacancy", "searched": {"PET-MAD": {"starts": 20, "forms": 6, "paths": 9}, "r²SCAN": {"forms": 6, "paths": 1}}, "forms": [{"form": "A", "Rh": {"neighbours_A": {"Cu": [2.55, 2.55, 2.55, 2.55, 2.55, 2.55, 2.55, 2.55, 2.56, 2.56, 2.56, 2.56]}, "next_atom_beyond_those_A": 3.57, "Voronoi_volume_A3": 11.8, "from_the_nearest_Cu_site_A": 0.01, "Bader_charge_e": -0.44}, "emptiest_Cu_site_before_it_was_emptied": {"neighbours_A": {"Cu": [2.53, 2.53, 2.53, 2.53, 2.53, 2.53, 2.53, 2.53, 2.53, 2.53, 2.53, 2.53]}, "next_atom_beyond_those_A": 3.58, "Voronoi_volume_A3": 11.4}, "nearest_atom_to_that_site_now_A": 2.5, "Rh_to_that_A": 3.57, "over_the_lowest_form_eV": {"r²SCAN": 0.0}}, {"form": "B", "Rh": {"neighbours_A": {"Cu": [2.55, 2.55, 2.56, 2.56, 2.56, 2.56, 2.56, 2.56, 2.56, 2.56, 2.56, 2.56]}, "next_atom_beyond_those_A": 3.56, "Voronoi_volume_A3": 11.9, "from_the_nearest_Cu_site_A": 0.01, "Bader_charge_e": -0.43}, "emptiest_Cu_site_before_it_was_emptied": {"neighbours_A": {"Cu": [2.53, 2.53, 2.53, 2.53, 2.53, 2.53, 2.53, 2.53, 2.53, 2.53, 2.53, 2.53]}, "next_atom_beyond_those_A": 3.58, "Voronoi_volume_A3": 11.4}, "nearest_atom_to_that_site_now_A": 2.49, "Rh_to_that_A": 5.65, "over_the_lowest_form_eV": {"r²SCAN": 0.03}}, {"form": "C", "Rh": {"neighbours_A": {"Cu": [2.55, 2.55, 2.55, 2.56, 2.56, 2.56, 2.56, 2.56, 2.56, 2.56, 2.56, 2.59]}, "next_atom_beyond_those_A": 3.57, "Voronoi_volume_A3": 11.9, "from_the_nearest_Cu_site_A": 0.01, "Bader_charge_e": -0.42}, "emptiest_Cu_site_before_it_was_emptied": {"neighbours_A": {"Cu": [2.53, 2.53, 2.53, 2.53, 2.53, 2.53, 2.53, 2.53, 2.53, 2.53, 2.53, 2.53]}, "next_atom_beyond_those_A": 3.58, "Voronoi_volume_A3": 11.4}, "nearest_atom_to_that_site_now_A": 2.46, "Rh_to_that_A": 5.05, "over_the_lowest_form_eV": {"r²SCAN": 0.06}}, {"form": "D", "Rh": {"neighbours_A": {"Cu": [2.52, 2.53, 2.53, 2.53, 2.55, 2.55, 2.58, 2.58, 2.58, 2.58, 2.58]}, "next_atom_beyond_those_A": 3.5, "Voronoi_volume_A3": 12.8, "from_the_nearest_Cu_site_A": 0.06, "Bader_charge_e": -0.4}, "emptiest_Cu_site_before_it_was_emptied": {"neighbours_A": {"Cu": [2.53, 2.53, 2.53, 2.53, 2.53, 2.53, 2.53, 2.53, 2.53, 2.53, 2.53, 2.53]}, "next_atom_beyond_those_A": 3.58, "Voronoi_volume_A3": 11.4}, "nearest_atom_to_that_site_now_A": 2.47, "Rh_to_that_A": 2.47, "over_the_lowest_form_eV": {"r²SCAN": 0.07}}], "lowest_form_over_the_lowest_state_of_Rh_here_eV": {"r²SCAN": 1.14, "PBEsol": 1.24, "RPBE": 0.98}, "main_hops": [{"hop": 1, "between_forms": ["D", "D"], "atoms_that_move_A": [["Rh", 2.41]], "Rh_at_the_top": {"neighbours_A": {"Cu": [2.41, 2.41, 2.41, 2.41, 2.72, 2.73, 2.73, 2.73]}, "next_atom_beyond_those_A": 3.28, "Voronoi_volume_A3": 14.8, "Bader_charge_e": -0.29}, "top_over_its_two_ends_eV": {"r²SCAN": [1.18, 1.18]}, "top_over_the_lowest_form_eV": {"r²SCAN": 1.25}}], "lowest_route_in_any_direction": {"hops_in_a_repeat": 5, "repeat_A": 2.53, "highest_hop": 1, "migration_barrier_eV": {"r²SCAN": 1.25, "PBEsol": 1.26, "RPBE": 1.13}}}, {"defect": "Rh as an interstitial, or on a site beside an interstitial Cu atom", "not_calculated": "The learned potential put this defect's forms, and any routes that it found, over 1 eV above another's."}], "at_the_interface": [{"defect": "Rh on a site", "searched": {"PET-MAD": {"starts": 44, "forms": 28}, "r²SCAN": {"forms": 7}}, "forms": [{"form": "A", "Rh": {"height_A": -0.86, "neighbours_A": {"Ta": [2.52, 2.79, 3.0, 3.12], "Cu": [2.54, 2.55, 2.6, 2.65, 2.66, 2.66, 2.77, 2.81, 2.81]}, "next_atom_beyond_those_A": 3.59, "Voronoi_volume_A3": 13.6, "from_the_nearest_Cu_site_A": 0.17, "Bader_charge_e": -0.79}, "over_the_lowest_form_eV": {"r²SCAN": 0.0}}, {"form": "B", "Rh": {"height_A": -0.85, "neighbours_A": {"Cu": [2.53, 2.55, 2.59, 2.6, 2.68, 2.72, 2.76, 2.77, 2.83], "Ta": [2.56, 2.77, 2.82]}, "next_atom_beyond_those_A": 3.34, "Voronoi_volume_A3": 13.5, "from_the_nearest_Cu_site_A": 0.2, "Bader_charge_e": -0.79}, "over_the_lowest_form_eV": {"r²SCAN": 0.04}}, {"form": "C", "Rh": {"height_A": -0.87, "neighbours_A": {"Cu": [2.53, 2.56, 2.58, 2.58, 2.67, 2.74, 2.75, 2.8, 2.81], "Ta": [2.54, 2.76, 2.87]}, "next_atom_beyond_those_A": 3.36, "Voronoi_volume_A3": 13.5, "from_the_nearest_Cu_site_A": 0.19, "Bader_charge_e": -0.78}, "over_the_lowest_form_eV": {"r²SCAN": 0.05}}], "lowest_form_over_the_lowest_state_of_Rh_here_eV": {"r²SCAN": 0.0, "PBEsol": 0.0, "RPBE": 0.0}}, {"defect": "Rh in place of Cu, with one Cu vacancy", "searched": {"PET-MAD": {"starts": 292, "forms": 243, "paths": 368}, "r²SCAN": {"forms": 38, "paths": 21, "further_tops_looked_at": 3}}, "forms": [{"form": "A", "Rh": {"height_A": -0.87, "neighbours_A": {"Ta": [2.51, 2.83, 2.92, 3.19], "Cu": [2.54, 2.56, 2.59, 2.65, 2.66, 2.68, 2.75, 2.79, 2.85]}, "next_atom_beyond_those_A": 3.62, "Voronoi_volume_A3": 13.6, "from_the_nearest_Cu_site_A": 0.16, "Bader_charge_e": -0.78}, "emptiest_Cu_site_before_it_was_emptied": {"height_A": -1.41, "neighbours_A": {"Cu": [2.41, 2.42, 2.43, 2.45, 2.46, 2.49, 2.5, 2.53, 2.62], "Ta": [2.53]}, "next_atom_beyond_those_A": 3.44, "Voronoi_volume_A3": 11.8}, "nearest_atom_to_that_site_now_A": 2.25, "Rh_to_that_A": 4.38, "over_the_lowest_form_eV": {"r²SCAN": 0.0}}, {"form": "B", "Rh": {"height_A": -0.86, "neighbours_A": {"Ta": [2.53, 2.81, 2.86], "Cu": [2.53, 2.55, 2.58, 2.63, 2.67, 2.73, 2.73, 2.8, 2.85]}, "next_atom_beyond_those_A": 3.29, "Voronoi_volume_A3": 13.6, "from_the_nearest_Cu_site_A": 0.23, "Bader_charge_e": -0.78}, "emptiest_Cu_site_before_it_was_emptied": {"height_A": -1.41, "neighbours_A": {"Cu": [2.42, 2.44, 2.44, 2.45, 2.47, 2.48, 2.49, 2.5, 2.63], "Ta": [2.54]}, "next_atom_beyond_those_A": 3.35, "Voronoi_volume_A3": 11.9}, "nearest_atom_to_that_site_now_A": 2.15, "Rh_to_that_A": 4.69, "over_the_lowest_form_eV": {"r²SCAN": 0.02}}, {"form": "C", "Rh": {"height_A": -0.88, "neighbours_A": {"Cu": [2.52, 2.58, 2.58, 2.6, 2.68, 2.7, 2.77, 2.77, 2.8], "Ta": [2.56, 2.69, 2.94]}, "next_atom_beyond_those_A": 3.44, "Voronoi_volume_A3": 13.5, "from_the_nearest_Cu_site_A": 0.16, "Bader_charge_e": -0.76}, "emptiest_Cu_site_before_it_was_emptied": {"height_A": -1.41, "neighbours_A": {"Cu": [2.41, 2.42, 2.43, 2.45, 2.46, 2.49, 2.5, 2.53, 2.62], "Ta": [2.53]}, "next_atom_beyond_those_A": 3.44, "Voronoi_volume_A3": 11.8}, "nearest_atom_to_that_site_now_A": 2.23, "Rh_to_that_A": 4.46, "over_the_lowest_form_eV": {"r²SCAN": 0.03}}, {"form": "D", "Rh": {"height_A": -0.87, "neighbours_A": {"Ta": [2.5, 2.81, 2.99, 3.03], "Cu": [2.51, 2.55, 2.58, 2.63, 2.68, 2.68, 2.8, 2.83]}, "next_atom_beyond_those_A": 3.53, "Voronoi_volume_A3": 14.0, "from_the_nearest_Cu_site_A": 0.18, "Bader_charge_e": -0.83}, "emptiest_Cu_site_before_it_was_emptied": {"height_A": -1.41, "neighbours_A": {"Cu": [2.41, 2.42, 2.43, 2.45, 2.46, 2.49, 2.5, 2.53, 2.62], "Ta": [2.53]}, "next_atom_beyond_those_A": 3.44, "Voronoi_volume_A3": 11.8}, "nearest_atom_to_that_site_now_A": 2.27, "Rh_to_that_A": 2.72, "over_the_lowest_form_eV": {"r²SCAN": 0.05}}, {"form": "E", "Rh": {"height_A": -0.89, "neighbours_A": {"Cu": [2.52, 2.55, 2.58, 2.59, 2.66, 2.72, 2.74, 2.76, 2.78], "Ta": [2.61, 2.61, 2.94]}, "next_atom_beyond_those_A": 3.6, "Voronoi_volume_A3": 13.4, "from_the_nearest_Cu_site_A": 0.27, "Bader_charge_e": -0.75}, "emptiest_Cu_site_before_it_was_emptied": {"height_A": -1.41, "neighbours_A": {"Cu": [2.41, 2.42, 2.43, 2.45, 2.46, 2.49, 2.5, 2.53, 2.62], "Ta": [2.53]}, "next_atom_beyond_those_A": 3.44, "Voronoi_volume_A3": 11.8}, "nearest_atom_to_that_site_now_A": 2.19, "Rh_to_that_A": 4.21, "over_the_lowest_form_eV": {"r²SCAN": 0.07}}, {"form": "F", "Rh": {"height_A": -1.0, "neighbours_A": {"Ta": [2.42, 2.89], "Cu": [2.48, 2.51, 2.55, 2.6, 2.6, 2.63, 2.65, 2.67]}, "next_atom_beyond_those_A": 3.28, "Voronoi_volume_A3": 13.6, "from_the_nearest_Cu_site_A": 0.36, "Bader_charge_e": -0.71}, "emptiest_Cu_site_before_it_was_emptied": {"height_A": -1.41, "neighbours_A": {"Cu": [2.41, 2.42, 2.43, 2.45, 2.46, 2.49, 2.5, 2.53, 2.62], "Ta": [2.53]}, "next_atom_beyond_those_A": 3.44, "Voronoi_volume_A3": 11.8}, "nearest_atom_to_that_site_now_A": 2.2, "Rh_to_that_A": 2.82, "over_the_lowest_form_eV": {"r²SCAN": 0.33}}, {"form": "G", "Rh": {"height_A": -0.92, "neighbours_A": {"Cu": [2.56, 2.58, 2.6, 2.6, 2.62, 2.64, 2.72, 2.73], "Ta": [2.57, 2.58]}, "next_atom_beyond_those_A": 3.3, "Voronoi_volume_A3": 14.5, "from_the_nearest_Cu_site_A": 0.33, "Bader_charge_e": -0.7}, "emptiest_Cu_site_before_it_was_emptied": {"height_A": -1.03, "neighbours_A": {"Cu": [2.47, 2.47, 2.5, 2.52, 2.55, 2.6, 2.61, 2.71, 2.83], "Ta": [2.68, 2.82, 3.03]}, "next_atom_beyond_those_A": 3.51, "Voronoi_volume_A3": 13.0}, "nearest_atom_to_that_site_now_A": 2.18, "Rh_to_that_A": 2.25, "over_the_lowest_form_eV": {"r²SCAN": 0.9}}], "main_hops": [{"hop": 1, "between_forms": ["one that isn't listed", "one that isn't listed"], "atoms_that_move_A": [["Rh", 2.18]], "Rh_at_the_top": {"height_A": -0.84, "neighbours_A": {"Cu": [2.48, 2.53, 2.55, 2.79, 2.94, 2.94, 3.04], "Ta": [2.55, 2.63, 2.86]}, "next_atom_beyond_those_A": 3.22, "Voronoi_volume_A3": 15.8, "Bader_charge_e": -0.74}, "top_over_the_lowest_form_eV": {"r²SCAN": 1.24}}, {"hop": 2, "between_forms": ["D", "F"], "atoms_that_move_A": [["Rh", 2.61], ["Cu", 2.5]], "Rh_at_the_top": {"height_A": -0.9, "neighbours_A": {"Cu": [2.41, 2.45, 2.6, 2.85, 2.93, 2.94, 3.03], "Ta": [2.49, 2.59, 2.96]}, "next_atom_beyond_those_A": 3.4, "Voronoi_volume_A3": 15.7, "Bader_charge_e": -0.72}, "top_over_its_two_ends_eV": {"r²SCAN": [1.26, 0.99]}, "top_over_the_lowest_form_eV": {"r²SCAN": 1.32}}, {"hop": 3, "between_forms": ["one that isn't listed", "one that isn't listed"], "atoms_that_move_A": [["Cu", 2.59], ["Cu", 2.46]], "Cu_at_the_top": {"height_A": -3.09, "neighbours_A": {"Cu": [2.33, 2.34, 2.39, 2.42, 2.62, 2.74, 2.77, 2.81]}, "next_atom_beyond_those_A": 3.01, "Voronoi_volume_A3": 14.5, "Bader_charge_e": 0.06}, "top_over_the_lowest_form_eV": {"r²SCAN": 1.33}}, {"hop": 4, "between_forms": ["E", "G"], "atoms_that_move_A": [["Cu", 2.66], ["Cu", 2.52]], "Cu_at_the_top": {"height_A": -1.13, "neighbours_A": {"Cu": [2.37, 2.37, 2.4, 2.49, 2.96], "Rh": [2.52], "Ta": [2.64, 2.77]}, "next_atom_beyond_those_A": 2.97, "Voronoi_volume_A3": 13.9, "Bader_charge_e": -0.17}, "top_over_its_two_ends_eV": {"r²SCAN": [1.26, 0.43]}, "top_over_the_lowest_form_eV": {"r²SCAN": 1.33}}], "lowest_route_along_[-101]": {"hops_in_a_repeat": 23, "repeat_A": {"[-101]": 2.53, "[1-21]": 8.76}, "highest_hop": 4, "migration_barrier_eV": {"r²SCAN": 1.33, "PBEsol": 1.36, "RPBE": 1.07}}, "lowest_route_along_[1-21]": {"hops_in_a_repeat": 23, "repeat_A": {"[-101]": 2.53, "[1-21]": 8.76}, "highest_hop": 4, "migration_barrier_eV": {"r²SCAN": 1.33, "PBEsol": 1.36, "RPBE": 1.07}}}, {"defect": "Rh as an interstitial, or on a site beside an interstitial Cu atom", "not_calculated": "The learned potential put this defect's forms, and any routes that it found, over 1 eV above another's."}], "result": {"in the perfect crystal": {"carried_in_r²SCAN_by": "Rh in place of Cu, with one Cu vacancy", "activation_energy_eV": {"r²SCAN": 2.38, "PBEsol": 2.5, "RPBE": 2.11}}, "along [-101]": {"carried_in_r²SCAN_by": "Rh in place of Cu, with one Cu vacancy", "activation_energy_eV": {"r²SCAN": 1.83, "PBEsol": 1.95, "RPBE": 1.63}}, "along [1-21]": {"carried_in_r²SCAN_by": "Rh in place of Cu, with one Cu vacancy", "activation_energy_eV": {"r²SCAN": 1.83, "PBEsol": 1.95, "RPBE": 1.63}}, "segregation_energy_eV_negative_if_bound": {"r²SCAN": -0.86, "PBEsol": -0.84, "RPBE": -0.83}, "easiest_top_over_the_lowest_state_in_the_perfect_crystal_eV": {"r²SCAN": 0.97, "PBEsol": 1.11, "RPBE": 0.81}, "easiest_direction_less_the_perfect_crystal_eV": {"r²SCAN": -0.55, "PBEsol": -0.55, "RPBE": -0.48}, "agreement": "The methods agree on the sign. In r²SCAN, PBEsol and RPBE the activation energy is lower along the interface. They span 0.07 eV, or 13% of the largest.", "with_the_segregation_energy_counted": {"about": "That difference plus the segregation energy is the change in the activation energy of the flux of Rh, while it's dilute and in equilibrium with the perfect crystal. A strongly bound one soon fills its sites, and then gains less.", "easiest_direction_less_the_perfect_crystal_eV": {"r²SCAN": -1.41, "PBEsol": -1.39, "RPBE": -1.3}, "agreement": "The methods agree on the sign. In r²SCAN, PBEsol and RPBE that flux has a lower activation energy along the interface. They span 0.11 eV, or 8% of the largest."}, "log10_rates": {"about": "The common logarithm of (kT/h) exp(−E/kT), per second, with that activation energy as E. The prefactor is assumed, and entropies and correlation are left out, so it may be off by a few powers of ten.", "at_100_C": {"easiest direction": {"r²SCAN": -11.8, "PBEsol": -13.4, "RPBE": -9.1, "spread": 4.3}, "perfect crystal": {"r²SCAN": -19.3, "PBEsol": -20.9, "RPBE": -15.6, "spread": 5.3}}, "at_400_C": {"easiest direction": {"r²SCAN": -0.6, "PBEsol": -1.5, "RPBE": 0.9, "spread": 2.4}, "perfect crystal": {"r²SCAN": -4.7, "PBEsol": -5.6, "RPBE": -2.7, "spread": 2.9}}}}, "structures": {"of": "Rh in place of Cu, with one Cu vacancy, at the interface, relaxed in r²SCAN", "cell_A": [[7.5846, 4.379, 0.0], [-2.5282, 8.7579, 0.0], [0.9129, 1.7468, 23.9855]], "interface_at_z_A": 11.99, "symbols": "Ta Ta Ta Ta Ta Ta Ta Ta Ta Ta Cu Cu Cu Cu Cu Cu Cu Cu Cu Cu Cu Cu Cu Cu Ta Ta Ta Ta Ta Ta Ta Ta Ta Ta Ta Ta Ta Ta Ta Ta Ta Ta Ta Ta Ta Ta Ta Ta Ta Ta Ta Ta Ta Ta Cu Cu Cu Cu Cu Cu Cu Cu Cu Cu Cu Cu Cu Cu Cu Cu Cu Cu Cu Cu Cu Cu Cu Cu Cu Cu Cu Cu Cu Cu Cu Cu Cu Cu Cu Cu Cu Cu Cu Cu Cu Cu Cu Cu Cu Cu Cu Cu Cu Cu Cu Cu Cu Cu Cu Cu Cu Cu Cu Cu Cu Cu Cu Cu Cu Cu Cu Cu Cu Cu Cu Cu Cu Cu Cu Cu Cu Cu Cu Cu Cu Cu Rh", "lowest_form_A": [[3.62, 4.77, 20.0], [0.04, 10.9, 20.0], [2.33, 9.19, 20.1], [1.36, 6.51, 20.11], [0.34, 3.87, 20.05], [6.9, 5.65, 20.02], [3.34, 11.82, 20.03], [-0.98, 8.27, 20.04], [5.62, 10.02, 20.08], [4.63, 7.39, 20.05], [4.9, 8.84, 22.41], [6.29, 11.15, 22.4], [5.03, 13.2, 22.3], [6.22, 6.82, 22.32], [1.11, 6.77, 22.62], [0.08, 9.01, 22.3], [1.11, 2.26, 22.24], [7.39, 9.02, 22.46], [2.48, 8.84, 22.6], [1.38, 11.19, 22.22], [2.27, 4.45, 22.22], [3.82, 10.99, 22.42], [5.09, 4.63, 22.24], [3.55, 6.62, 22.31], [6.2, 7.88, 13.14], [5.22, 5.25, 13.1], [4.99, 12.23, 13.09], [3.96, 9.62, 13.17], [2.94, 6.97, 13.19], [1.88, 4.34, 13.15], [0.93, 1.72, 13.09], [1.67, 11.37, 12.85], [0.7, 8.72, 13.14], [-0.34, 6.11, 13.17], [0.28, 3.9, 15.43], [6.88, 5.66, 15.4], [-0.97, 8.29, 15.42], [5.6, 10.06, 15.46], [4.6, 7.42, 15.46], [3.58, 4.78, 15.4], [0.06, 10.91, 15.34], [3.31, 11.8, 15.34], [2.32, 9.18, 15.44], [1.32, 6.54, 15.47], [1.96, 4.34, 17.72], [0.95, 1.71, 17.71], [0.69, 8.72, 17.75], [-0.32, 6.09, 17.79], [6.25, 7.84, 17.76], [5.24, 5.21, 17.71], [1.69, 11.35, 17.7], [4.99, 12.23, 17.73], [3.96, 9.61, 17.78], [2.96, 6.98, 17.78], [5.34, 6.41, 0.52], [-1.0, 4.24, 0.6], [5.38, 10.84, 0.46], [6.62, 4.23, 0.4], [1.55, 4.21, 0.51], [0.28, 6.46, 0.61], [-0.94, 8.67, 0.38], [0.28, 2.04, 0.42], [2.83, 6.38, 0.56], [1.56, 8.65, 0.52], [2.84, 2.09, 0.35], [4.1, 8.6, 0.52], [2.83, 10.81, 0.43], [4.09, 4.24, 0.41], [6.65, 5.69, 2.52], [0.32, 3.49, 2.58], [-0.97, 5.7, 2.62], [5.39, 12.28, 2.5], [2.86, 3.51, 2.52], [1.57, 5.68, 2.61], [0.31, 7.91, 2.59], [1.61, 1.34, 2.48], [4.11, 5.68, 2.57], [2.83, 7.88, 2.58], [1.59, 10.1, 2.53], [5.35, 7.87, 2.61], [4.11, 10.08, 2.54], [5.39, 3.51, 2.5], [1.58, 7.15, 4.66], [2.86, 9.34, 4.63], [4.15, 2.78, 4.6], [2.86, 4.96, 4.64], [5.37, 9.33, 4.66], [4.14, 11.53, 4.59], [5.41, 4.96, 4.6], [4.11, 7.14, 4.66], [-0.94, 7.15, 4.64], [0.36, 0.59, 4.57], [6.65, 7.15, 4.62], [0.34, 9.36, 4.62], [1.62, 2.78, 4.6], [0.32, 4.95, 4.66], [2.86, 6.42, 6.74], [4.13, 8.58, 6.75], [2.89, 10.77, 6.68], [4.15, 4.24, 6.67], [6.67, 8.6, 6.72], [5.4, 10.77, 6.72], [6.69, 4.22, 6.62], [5.4, 6.42, 6.68], [0.35, 6.41, 6.74], [-0.91, 8.6, 6.69], [0.36, 2.04, 6.63], [1.62, 8.6, 6.73], [2.9, 2.05, 6.69], [1.63, 4.23, 6.7], [4.17, 5.72, 8.76], [5.46, 7.88, 8.81], [4.13, 10.01, 8.83], [2.9, 12.21, 8.66], [0.41, 3.49, 8.74], [-0.88, 5.68, 8.81], [5.38, 12.21, 8.74], [6.7, 5.68, 8.65], [1.65, 5.66, 8.84], [0.36, 7.88, 8.78], [1.61, 1.32, 8.7], [2.88, 7.85, 8.87], [1.63, 10.08, 8.79], [2.95, 3.52, 8.77], [3.07, 4.96, 10.92], [6.87, 7.01, 10.78], [5.48, 9.47, 10.95], [3.88, 11.4, 10.87], [1.81, 2.83, 10.83], [0.38, 4.84, 10.9], [-0.96, 7.22, 10.86], [2.96, 13.59, 10.62], [1.5, 7.03, 10.96], [-2.2, 9.26, 10.77], [2.64, 9.25, 10.96], [0.25, 9.43, 10.74], [4.34, 7.21, 11.12]], "top_of_the_easiest_route_A": [[3.62, 4.77, 20.0], [0.04, 10.9, 20.0], [2.33, 9.19, 20.1], [1.36, 6.51, 20.11], [0.34, 3.87, 20.05], [6.9, 5.65, 20.02], [3.34, 11.82, 20.03], [-0.98, 8.27, 20.04], [5.62, 10.02, 20.08], [4.63, 7.39, 20.05], [4.9, 8.84, 22.41], [6.29, 11.15, 22.4], [5.03, 13.2, 22.3], [6.22, 6.82, 22.32], [1.11, 6.77, 22.62], [0.08, 9.01, 22.3], [1.11, 2.26, 22.24], [7.39, 9.02, 22.46], [2.48, 8.84, 22.6], [1.38, 11.19, 22.22], [2.27, 4.45, 22.22], [3.82, 10.99, 22.42], [5.09, 4.63, 22.24], [3.55, 6.62, 22.31], [6.22, 7.84, 13.16], [5.06, 5.2, 13.07], [4.9, 12.2, 12.98], [3.96, 9.52, 13.17], [2.86, 6.98, 13.19], [1.97, 4.35, 13.1], [0.91, 1.73, 13.08], [1.69, 11.2, 13.08], [0.56, 8.62, 13.12], [-0.42, 6.04, 13.2], [0.29, 3.88, 15.43], [6.83, 5.63, 15.35], [-1.02, 8.25, 15.4], [5.56, 10.01, 15.49], [4.58, 7.38, 15.46], [3.57, 4.75, 15.41], [0.03, 10.87, 15.38], [3.32, 11.76, 15.37], [2.28, 9.13, 15.44], [1.28, 6.51, 15.49], [1.95, 4.33, 17.73], [0.93, 1.7, 17.7], [0.67, 8.7, 17.76], [-0.34, 6.07, 17.79], [6.24, 7.82, 17.77], [5.22, 5.2, 17.7], [1.68, 11.33, 17.71], [4.97, 12.21, 17.72], [3.96, 9.59, 17.79], [2.94, 6.97, 17.78], [5.36, 6.44, 0.52], [-0.98, 4.26, 0.6], [5.4, 10.86, 0.46], [6.64, 4.26, 0.4], [1.57, 4.23, 0.51], [0.3, 6.48, 0.61], [-0.92, 8.69, 0.38], [0.3, 2.06, 0.42], [2.86, 6.41, 0.56], [1.59, 8.66, 0.52], [2.86, 2.11, 0.34], [4.13, 8.62, 0.52], [2.86, 10.83, 0.43], [4.12, 4.27, 0.41], [6.7, 5.73, 2.52], [0.36, 3.54, 2.57], [-0.93, 5.74, 2.61], [5.44, 12.32, 2.5], [2.91, 3.55, 2.51], [1.62, 5.72, 2.61], [0.36, 7.94, 2.59], [1.65, 1.37, 2.48], [4.16, 5.72, 2.58], [2.88, 7.92, 2.59], [1.63, 10.14, 2.53], [5.4, 7.91, 2.61], [4.15, 10.12, 2.54], [5.44, 3.56, 2.5], [1.66, 7.2, 4.67], [2.92, 9.4, 4.63], [4.22, 2.84, 4.58], [2.94, 5.02, 4.62], [5.44, 9.39, 4.66], [4.21, 11.59, 4.58], [5.48, 5.03, 4.6], [4.18, 7.2, 4.67], [-0.87, 7.21, 4.65], [0.43, 0.65, 4.57], [6.72, 7.21, 4.63], [0.41, 9.4, 4.62], [1.69, 2.84, 4.57], [0.38, 5.02, 4.65], [2.97, 6.47, 6.74], [4.22, 8.66, 6.73], [2.99, 10.86, 6.67], [4.26, 4.32, 6.66], [6.74, 8.68, 6.71], [5.48, 10.86, 6.71], [6.78, 4.3, 6.64], [5.5, 6.5, 6.71], [0.42, 6.5, 6.74], [-0.82, 8.67, 6.7], [0.47, 2.12, 6.62], [1.71, 8.67, 6.74], [3.0, 2.12, 6.64], [1.69, 4.31, 6.65], [4.33, 5.75, 8.88], [5.56, 7.97, 8.84], [4.26, 10.09, 8.8], [3.0, 12.32, 8.7], [0.47, 3.6, 8.7], [-0.81, 5.8, 8.82], [5.5, 12.29, 8.8], [6.87, 5.76, 8.64], [1.68, 5.79, 8.76], [0.51, 8.03, 8.84], [1.78, 1.43, 8.68], [3.04, 7.88, 8.83], [1.81, 10.18, 8.79], [2.97, 3.63, 8.64], [6.0, 4.89, 10.73], [6.96, 7.09, 10.76], [5.47, 9.68, 10.97], [3.46, 11.12, 10.91], [-0.6, 7.37, 10.9], [5.8, 13.76, 10.73], [4.01, 3.68, 10.8], [2.83, 5.73, 10.86], [0.59, 9.86, 10.82], [4.58, 7.31, 11.06], [2.6, 8.72, 11.04], [-0.77, 11.73, 10.76], [0.42, 5.02, 11.05]]}, "notes_on_the_results": {"doubts": ["For Rh in place of Cu, with one Cu vacancy, at the interface: in this narrow cell it can travel through its periodic image, by a closed row of displaced atoms or by leaving a part of itself behind, which is no lone defect's route. Such forms, and the hops whose proposed paths do so, were set aside. "]}, "run_times": ["search for forms and paths on the learned potential PET-MAD, 22 runs (107 to 138 atoms): 2 to 3,417 s each on 8 vCPUs (AMD EPYC, AMD EPYC 9755, Intel Xeon).", "search for forms and paths on the learned potential PET-MAD, 4 runs (137 to 139 atoms): 63 to 6,170 s each on 16 vCPUs (AMD EPYC, AMD EPYC 9755, Intel Xeon).", "force constants on the learned potential PET-MAD, from which DFT's optimiser starts, 19 runs (137 to 138 atoms): 36 to 529 s each on 8 vCPUs (AMD EPYC, AMD EPYC 9755, Intel Xeon).", "r²SCAN relaxations of forms, paths and saddles in the DFT code, 23 runs (137 to 138 atoms): 24 to 429 s each on one H100.", "r²SCAN single point, with a search for lower electronic states, in the DFT code, 20 runs (107 to 138 atoms): 34 to 80 s each on one H100.", "PBEsol stresses of the perfect crystal, for its lattice, in the DFT code (1 atoms): 4 s on 16 vCPUs (AMD EPYC).", "PBEsol single point, with a search for lower electronic states, in the DFT code, 6 runs (137 to 138 atoms): 27 to 42 s each on one H100.", "RPBE stresses of the perfect crystal, for its lattice, in the DFT code (1 atoms): 5 s on 16 vCPUs (AMD EPYC).", "RPBE single point, with a search for lower electronic states, in the DFT code, 6 runs (137 to 138 atoms): 30 to 43 s each on one H100.", "r²SCAN single point, with a search for lower electronic states, in the DFT code (138 atoms): 64 s on one H200.", "PBEsol single point, with a search for lower electronic states, in the DFT code (138 atoms): 25 s on one H200.", "RPBE single point, with a search for lower electronic states, in the DFT code (138 atoms): 27 s on one H200.", "r²SCAN relaxations of forms, paths and saddles in the DFT code, 7 runs (107 to 108 atoms): 177 to 686 s each on 8 vCPUs (AMD EPYC 9755).", "PBEsol single point, with a search for lower electronic states, in the DFT code, 5 runs (107 to 108 atoms): 311 to 876 s each on 8 vCPUs (AMD EPYC, AMD EPYC 9755).", "RPBE single point, with a search for lower electronic states, in the DFT code, 5 runs (107 to 108 atoms): 339 to 946 s each on 8 vCPUs (AMD EPYC, AMD EPYC 9755).", "r²SCAN single point, with a search for lower electronic states, in the DFT code (108 atoms): 371 s on 16 vCPUs (AMD EPYC)."]}